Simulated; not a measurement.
{"material": "Pnma YScO₃(110) on P4₂/mnm MoO₂(100)", "what": "A dielectric film's permittivity, and the inverse capacitance of its ideal interface, calculated in r²SCAN+rVV10", "check_against_measurements": "The interface capacitance from this method failed its check against measurements, so it is only an ideal, abrupt interface's and shouldn't be taken for a real device's. On six measured capacitors it did worse than guessing, being about 60 m²/F too low for two of amorphous Al₂O₃, for which sapphire stood in, and from 7 too low to 9 too high for the others. The permittivities were far better than guessing, but also missed the bars that were set beforehand: the static one through a few crystals with soft modes, and the electronic one narrowly.", "cell": {"method": "Both lattices are from r²SCAN+rVV10 in VASP, and the electrode is strained to fit the film. This is the pair's smallest fit, whose faces needn't be those that would grow. The learned potential PET-MAD, with D3's dispersion, relaxed 32 placings and chose the endings and how the two lie. r²SCAN+rVV10 in our DFT code then relaxed the stack to 0.01 eV/Å, within any symmetry that it nearly had, and with the electrode's last 3 Å held where that potential left it. The DFT runs have no spin. It wasn't searched for unstable modes, and nothing tests whether the two would react.", "film": {"bulk_lattice_lengths_A": [5.715, 7.888, 5.417], "atoms": 100, "thickness_between_outer_atoms_A": 23.1, "plane_at_the_interface_before_relaxing": "2 O"}, "electrode": {"bulk_lattice_lengths_A": [4.912, 4.912, 2.706], "atoms": 60, "thickness_between_outer_atoms_A": 12.2, "plane_at_the_interface_before_relaxing": "4 O", "strain_in_the_plane": "+0.1% and −0.9%"}, "shortest_distance_across": "1.93 Å, from the electrode's Mo to the film's O"}, "definitions": "The permittivity is along the film's normal. For a film of thickness t, 1/C per area is t/(ε ε₀) plus this one interface's inverse capacitance, and a capacitor's other interface adds its own. t counts from where the film would begin if all its atoms had the density of its middle, and each Å by which that plane is moved into the film adds 11.29/ε m²/F. A negative value only means that the film acts thinner than t. The added oxide thickness is the same quantity in Å of SiO₂. The electrode's imperfect screening is included. A small part of that, the Fermi level's rise within its bands, was worked out from its levels outside the program. Here t counts from 0.32 Å above the electrode's highest atom. Our DFT code's own output counts t from the input's dielectric_boundary, midway between the two sides, and lacks that small part, so it prints another value.", "with_relaxed_ions": {"method": "r²SCAN+rVV10, on 5×3 k-points with 0.15 eV of Gaussian smearing. A charged sheet over the film draws in 3×10¹² electrons per cm², and the values come from a straight line through the potential's change in the film. The ions relax in its field, at 0 K, with the film free along its normal and in shear but clamped in its plane. Constant forces cancel those that the first relaxation left.", "program": "Our DFT code (PAW, 500 eV)", "known_error": "The permittivity was a median of 4% from measurements at room temperature, on 39 crystals, but four of the five measured above 30 came out 18 to 110% too high. The inverse capacitance failed its check, and in trials on about 40 stacks a thicker film, a tighter relaxation or an electrode's finer k-mesh moved it by up to 0.8 m²/F, but for one that then fell into another structure.", "warnings": ["Some of these results are doubtful; see the notes after them."], "errors_from_the_lines_bend_and_any_leak_alone": {"permittivity": 2.0, "inverse_capacitance_m2_per_F": 0.4}, "static_permittivity": 25.1, "inverse_interface_capacitance_m2_per_F": 0.8, "added_oxide_thickness_A": 0.3, "notes_on_the_results": {"warnings": ["The gate stack's results may be inaccurate because the permittivity varies by 8.4% near the middle of the film. Use a thicker film of one material."]}}, "with_frozen_ions": {"method": "r²SCAN+rVV10, on 5×3 k-points with 0.15 eV of Gaussian smearing. A charged sheet over the film draws in 3×10¹² electrons per cm², and the values come from a straight line through the potential's change in the film. The ions are frozen.", "program": "Our DFT code (PAW, 500 eV)", "known_error": "The permittivity was 5% too high on average, against 36 measured crystals. This inverse capacitance wasn't compared with measurements. A k-mesh twice as fine moved it by up to 0.3 m²/F on ten electrodes. VASP repeated it within 0.5 on five of the six stacks that had a value in both codes.", "errors_from_the_lines_bend_and_any_leak_alone": {"permittivity": 0.003, "inverse_capacitance_m2_per_F": 0.02}, "electronic_permittivity": 4.36, "inverse_interface_capacitance_m2_per_F": 2.8, "added_oxide_thickness_A": 1.0}, "bulk_crystal": {"method": "The dielectric response of the film's bulk crystal in r²SCAN+rVV10, along the film's normal, at 0 K and in a fixed cell", "program": "our DFT code", "known_error": "Against measurements, the electronic value was 5% too high on average (41 crystals). The static one was a median of 5% off (43), but up to 60% too high where a mode is soft, and over three times too high in rutile.", "warnings": ["Some of these results are doubtful; see the notes after them."], "pressure_at_this_lattice_GPa": -0.9, "static_permittivity": 24.8, "electronic_permittivity": 4.36, "notes_on_the_results": {"warnings": ["The static dielectric tensor may be off by 0.1% because a polar mode is soft. Rerun with .accuracy('high') and without any SCF tolerance, then compare the two tensors."]}}, "structure": {"about": "As relaxed above. The first 100 atoms are the film's.", "cell_in_the_plane_A": [[5.417, 0.0], [0.0, 9.741]], "symbols": "O O Y O Sc Sc O Y O O O O Y O Sc Sc O Y O O O O Y O Sc Sc O Y O O O O Y O Sc Sc O Y O O O O Y O Sc Sc O Y O O O O Y O Sc Sc O Y O O O O Y O Sc Sc O Y O O O O Y O Sc Sc O Y O O O O Y O Sc Sc O Y O O O O Y O Sc Sc O Y O O O Mo O O Mo O O Mo O O Mo O O Mo O O Mo O O Mo O O Mo O O Mo O O Mo O O Mo O O Mo O O Mo O O Mo O O Mo O O Mo O O Mo O O Mo O O Mo O O Mo O", "positions_A": "0.70 8.95 41.74; 3.44 0.87 41.24; 2.67 8.58 41.21; 3.90 6.58 41.07; 2.57 5.42 40.25; 5.25 0.40 40.51; 1.35 3.84 40.03; 2.68 2.09 39.54; 1.80 7.12 39.55; 4.26 8.82 39.29; 1.55 0.22 39.18; 4.79 1.92 39.03; 5.09 6.81 39.15; 3.83 4.78 38.84; 0.13 3.67 38.29; 2.60 8.53 38.08; 1.71 2.60 37.53; 0.07 0.66 37.28; 0.76 5.48 37.40; 3.73 7.03 37.13; 1.02 8.38 36.83; 3.37 0.20 36.73; 2.86 4.98 36.73; 4.41 3.05 36.49; 2.71 1.98 35.83; 0.02 6.84 35.91; 1.00 0.98 35.24; 2.59 8.67 34.95; 2.02 3.78 34.97; 4.39 5.38 34.81; 1.67 6.63 34.66; 4.71 8.25 34.45; 5.33 3.34 34.44; 3.72 1.38 34.11; -0.02 0.31 33.53; 2.72 5.19 33.56; 1.65 8.96 32.95; 0.12 6.98 32.70; 0.69 2.09 32.65; 3.74 3.73 32.45; 1.04 4.96 32.36; 3.42 6.60 32.15; 2.80 1.71 32.08; 4.37 9.47 31.81; 2.71 8.38 31.23; 0.00 3.51 31.26; 1.04 7.28 30.67; 2.60 5.31 30.40; 2.00 0.42 30.34; 4.38 2.07 30.12; 1.68 3.28 30.06; 4.71 4.92 29.85; 5.31 0.04 29.77; 3.75 7.80 29.51; 0.00 6.71 28.95; 2.70 1.83 28.93; 1.66 5.60 28.37; 0.09 3.63 28.09; 0.69 8.48 28.03; 3.74 0.40 27.80; 1.01 1.61 27.74; 3.40 3.24 27.53; 2.82 8.11 27.48; 4.36 6.09 27.25; 2.69 5.02 26.66; 0.01 0.15 26.59; 1.03 3.94 26.05; 2.64 1.96 25.76; 2.00 6.82 25.74; 4.36 8.42 25.56; 1.70 9.69 25.43; 4.74 1.55 25.15; 5.29 6.40 25.26; 3.76 4.39 24.95; 0.04 3.37 24.31; 2.71 8.25 24.31; 1.71 2.29 23.71; 0.10 0.38 23.32; 0.74 5.20 23.46; 3.77 6.74 23.33; 1.06 8.12 23.04; 3.39 9.64 22.90; 2.85 4.72 22.97; 4.44 2.78 22.57; 2.77 1.70 21.95; 5.41 6.66 22.12; 1.10 0.66 21.20; 2.58 8.49 21.01; 1.98 3.49 21.17; 4.32 5.15 21.04; 1.54 6.41 20.70; 4.67 7.98 20.64; 5.32 2.92 20.42; 3.97 1.05 20.46; 5.37 9.69 19.56; 2.56 4.88 19.85; 1.89 9.01 18.92; 5.20 6.01 19.16; 1.14 4.25 18.66; 4.05 4.10 18.74; 0.03 8.05 6.00; 4.09 7.92 7.34; 0.03 1.91 8.24; 4.09 9.29 8.59; -0.12 0.59 9.76; 4.09 1.75 10.81; 0.00 8.98 11.11; 4.22 7.81 12.21; -0.01 1.93 13.25; 4.12 9.22 13.55; 5.31 0.63 14.65; 4.07 1.77 15.69; 0.12 9.06 16.14; 4.03 7.83 16.78; 0.00 1.83 18.25; 0.03 3.18 6.00; 4.09 3.05 7.34; 0.03 6.78 8.24; 4.09 4.42 8.59; 0.18 5.49 9.73; 4.12 6.46 10.73; 0.06 4.16 11.07; 4.22 3.13 12.21; 0.07 6.76 13.35; 4.10 4.45 13.69; 0.17 5.36 14.78; 4.05 6.43 15.61; 5.42 4.02 16.22; 3.88 2.93 17.21; 5.31 7.87 18.19; 2.73 8.05 6.00; 1.38 7.92 7.34; 2.73 1.91 8.24; 1.38 9.29 8.59; 2.87 0.56 9.81; 1.36 1.59 10.72; 2.78 8.90 11.19; 1.25 7.93 12.27; 2.77 2.04 13.12; 1.37 9.37 13.63; 2.88 0.70 14.52; 1.42 1.65 15.59; 2.85 9.10 15.99; 1.71 8.13 17.22; 2.66 1.75 18.13; 2.73 3.18 6.00; 1.38 3.05 7.34; 2.73 6.78 8.24; 1.38 4.42 8.59; 2.61 5.46 9.79; 1.38 6.61 10.83; 2.69 4.07 11.17; 1.24 3.00 12.15; 2.70 6.87 13.22; 1.33 4.29 13.60; 2.55 5.41 14.69; 1.37 6.59 15.85; 2.67 4.10 16.12; 1.47 2.87 17.18; 3.00 6.72 18.15"}, "run_times": ["structure search with the learned potential PET-MAD and D3 (160 atoms): 415 s on 16 vCPUs (AMD EPYC).", "r²SCAN+rVV10 relaxation of the stack in our DFT code (160 atoms): 312 s on 32 vCPUs (AMD EPYC).", "r²SCAN+rVV10 gating of the stack with frozen ions in our DFT code (160 atoms): 494 s on 32 vCPUs (AMD EPYC).", "r²SCAN+rVV10 gating of the stack with relaxed ions in our DFT code (160 atoms): 1,816 s on 60 vCPUs (Intel Xeon).", "r²SCAN+rVV10 dielectric response of the bulk crystal in our DFT code (20 atoms): 73 s on 16 vCPUs (AMD EPYC)."]}